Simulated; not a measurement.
{"material": "PtSn on diamond(110)", "family": "contacts to diamond", "design": {"semiconductor": "diamond", "face": "(110)", "contact": "PtSn", "termination": null}, "name": "PtSn on diamond(110)", "semiconductor": "diamond", "semiconductor_face": "(110)", "contact": "PtSn", "contact_structure": "relaxed from COD 1539840", "contact_space_group": "P6_3/mmc", "spin": "none, so any magnetic order is left out", "terminating_element": null, "segregated_element": null, "method": "Periodic cells of alternating semiconductor and contact, each with two interfaces and its own orientation of the contact, which takes the strain. The learned potential PET-MAD chose each cell's endings and arrangement. Our DFT code then relaxed all but the semiconductor's middle in r²SCAN (PAW, 480 eV). A barrier joins r²SCAN's Fermi level to the bulk's HSE06 band edges through the electrostatic potential in that middle, with spin–orbit coupling in the valence edge. It and the interface energy are means of the cell's two interfaces. The interface energy is against the bulk semiconductor and the strained contact, whose strain energy is the learned potential's, at the chemical potentials given, which are in the middle of any range that is left free, and against the pure element for any added atoms. That with no reservoir has each cell at the potentials that favour it least, of those that the two crystals allow. A relaxation has settled once its forces are under 0.12 eV/Å and the next step promises under 0.03 eV, or once they are under 0.35 eV/Å and two steps have gained under 0.03 eV.", "check_against_measurements": {"summary": "This method failed its comparison with measurements on such contacts. Against published hole barriers of 38 contacts on bare or terminated diamond, it was 0.62 eV off (root mean square), and 0.31 eV too high on average. The difference between two contacts or terminations was 0.66 eV off, which ties with the 0.67 eV of predicting none. Compounds and interface energies are unchecked. That comparison came before terminated faces were made to keep their order, and a rerun of most of those cases was no better. The calculated gap is 5.30 eV, against a measured 5.47 (as quoted by Baumann and Nemanich, Journal of Applied Physics 83, 2072, 1998). So these values are this method's, and aren't known to be a real contact's.", "properties": {}}, "notes": ["with one cell, the barrier is that of the arrangement found, and another search could give a different one", "every interface is clean and at 0 K; the search lets the outer 3 to 4 Å of each crystal mix, which for a reactive metal can take up most or all of the contact, as that may be only 11 Å thick", "the search is short and can miss the lowest arrangement, and the barriers have no image lowering or band bending", "the k-mesh is shifted to leave out the zone's centre, so states at a band's very edge aren't sampled; a negative barrier means that the Fermi level lies in the band, and its size is rough", "VASP supplied the band edges' small steps from the k-mesh to the true extrema, and the spin–orbit shift"], "electron_barrier_eV": 4.05, "hole_barrier_eV": 1.25, "hse06_band_gap_eV": 5.3, "interface_energy_J_per_m2": 4.33, "interface_energy_with_no_reservoir_J_per_m2": 4.69, "values_are": "means over the cells", "cells_without_a_result": 0, "barrier_standard_error_eV": 0.14, "barrier_standard_error_is": "from the 0.14 eV by which such a contact's cells usually scatter", "chemical_potentials_against_the_elements_eV": {"C": 0.0, "Pt": -0.67, "Sn": -0.67}, "cells": [{"contact_face": "(0001)", "contact_strains_percent": [6.5, -5.4], "area_angstrom2": 44.8, "formula": "C130Pt18Sn15", "electron_barrier_eV": 4.05, "hole_barrier_eV": 1.25, "interface_energy_J_per_m2": 4.33, "k_mesh": [6, 4, 1], "largest_force_eV_per_angstrom": 0.263, "relaxation_settled": true, "thickest_mixed_layer_angstrom": 0.0, "contact_atoms": 33, "contact_atoms_over_3.6_angstrom_from_the_semiconductors": 21, "structure_from_the_learned_potential": {"lattice_angstrom": [[2.518, 3.561, 0.0], [-7.553, 7.121, 0.0], [2.5, -3.565, 31.796]], "species": ["Pt", "Pt", "Pt", "Sn", "Sn", "Sn", "Pt", "Pt", "Pt", "C", "C", "C", "C", "C", "C", "C", "C", "C", "C", "C", "C", "C", "C", "C", "C", "C", "C", "C", "C", "C", "C", "C", "C", "C", "C", "C", "C", "C", "C", "C", "C", "C", "C", "C", "C", "C", "C", "C", "C", "C", "C", "C", "C", "C", "C", "C", "C", "C", "C", "C", "C", "C", "C", "C", "C", "C", "C", "C", "C", "C", "C", "C", "C", "C", "C", "C", "C", "C", "C", "C", "C", "C", "C", "C", "C", "C", "C", "C", "C", "C", "C", "C", "C", "C", "C", "C", "C", "C", "C", "C", "C", "C", "C", "C", "C", "C", "C", "C", "C", "C", "C", "C", "C", "C", "C", "C", "C", "C", "C", "C", "C", "C", "C", "C", "C", "C", "C", "C", "C", "C", "C", "C", "C", "C", "C", "C", "C", "C", "C", "Pt", "Pt", "Pt", "Sn", "Sn", "Sn", "Pt", "Pt", "Pt", "Sn", "Sn", "Sn", "Pt", "Pt", "Pt", "Sn", "Sn", "Sn", "Pt", "Pt", "Pt", "Sn", "Sn", "Sn"], "cartesian_positions_angstrom": [[-1.748, 3.886, -11.203], [0.047, 0.424, -11.204], [-3.361, 7.301, -11.153], [0.425, 5.065, -9.895], [-5.371, 8.786, -9.845], [-3.794, 4.857, -9.494], [0.063, 0.592, -8.474], [-1.448, 3.802, -8.454], [-3.616, 7.381, -8.447], [-1.267, 5.355, -6.978], [-3.751, 8.926, -6.963], [-5.042, 9.773, -6.952], [-2.473, 2.598, -6.947], [1.192, 1.844, -6.945], [-4.978, 6.2, -6.9], [-2.556, 6.189, -6.898], [-0.055, 2.668, -6.868], [-1.219, 1.783, -6.822], [-3.774, 5.4, -6.814], [-6.311, 8.013, -5.7], [-5.033, 7.16, -5.694], [-3.776, 4.405, -5.691], [-2.508, 3.546, -5.684], [-3.768, 8.029, -5.673], [-5.034, 10.663, -5.669], [-1.266, 4.466, -5.671], [-2.523, 7.126, -5.667], [-0.018, 3.588, -5.662], [1.264, 4.41, -5.649], [-5.032, 6.239, -4.416], [1.253, 1.777, -4.416], [-2.514, 2.668, -4.411], [-3.769, 8.908, -4.413], [-5.034, 9.783, -4.413], [-2.518, 6.231, -4.404], [-3.773, 5.341, -4.406], [-1.263, 5.346, -4.41], [-0.005, 2.67, -4.402], [-1.257, 1.776, -4.395], [-5.036, 7.121, -3.147], [-3.777, 8.011, -3.147], [-2.518, 3.561, -3.147], [-1.259, 4.451, -3.147], [-2.518, 7.121, -3.147], [-3.777, 4.451, -3.147], [-5.036, 10.682, -3.147], [-6.294, 8.011, -3.147], [0.0, 3.561, -3.147], [1.259, 4.451, -3.147], [-3.777, 8.902, -1.888], [-5.036, 6.231, -1.888], [-1.259, 5.341, -1.888], [-2.518, 2.67, -1.888], [-3.777, 5.341, -1.888], [-2.518, 6.231, -1.888], [1.259, 1.78, -1.888], [-5.036, 9.792, -1.888], [-1.259, 1.78, -1.888], [0.0, 2.67, -1.888], [-5.036, 7.121, -0.629], [-3.777, 8.011, -0.629], [-2.518, 3.561, -0.629], [-1.259, 4.451, -0.629], [-2.518, 7.121, -0.629], [-3.777, 4.451, -0.629], [-7.553, 7.121, -0.629], [-6.294, 8.011, -0.629], [0.0, 3.561, -0.629], [1.259, 4.451, -0.629], [-3.777, 8.902, 0.629], [-5.036, 6.231, 0.629], [-1.259, 5.341, 0.629], [-2.518, 2.67, 0.629], [-3.777, 5.341, 0.629], [-2.518, 6.231, 0.629], [1.259, 1.78, 0.629], [-5.036, 9.792, 0.629], [-1.259, 1.78, 0.629], [0.0, 2.67, 0.629], [-5.036, 7.121, 1.888], [-3.777, 8.011, 1.888], [-2.518, 3.561, 1.888], [-1.259, 4.451, 1.888], [-2.518, 7.121, 1.888], [-3.777, 4.451, 1.888], [-5.036, 10.682, 1.888], [-6.294, 8.011, 1.888], [0.0, 3.561, 1.888], [1.259, 4.451, 1.888], [-3.777, 8.902, 3.147], [-5.036, 6.231, 3.147], [-1.259, 5.341, 3.147], [-2.518, 2.67, 3.147], [-3.777, 5.341, 3.147], [-2.518, 6.231, 3.147], [-6.294, 8.902, 3.147], [-5.036, 9.792, 3.147], [-1.259, 1.78, 3.147], [0.0, 2.67, 3.147], [-3.783, 8.009, 4.401], [-6.3, 8.013, 4.406], [-5.042, 7.12, 4.399], [-2.523, 7.12, 4.407], [-0.003, 3.562, 4.408], [1.259, 4.452, 4.412], [-2.518, 3.562, 4.414], [-0.001, -0.004, 4.407], [-1.259, 4.456, 4.41], [-3.781, 4.45, 4.411], [-3.781, 8.899, 5.646], [-5.047, 6.23, 5.652], [1.248, 1.786, 5.662], [-0.009, 2.672, 5.663], [-2.524, 6.23, 5.666], [-1.265, 1.78, 5.673], [-5.039, 9.787, 5.665], [-1.262, 5.351, 5.672], [-2.522, 2.683, 5.68], [-3.785, 5.344, 5.67], [-5.057, 7.158, 6.905], [-3.778, 7.977, 6.9], [-6.311, 8.027, 6.919], [-0.01, 3.567, 6.926], [-2.526, 7.107, 6.924], [-7.552, 7.109, 6.935], [-1.256, 4.468, 6.935], [1.255, 4.401, 6.951], [-3.8, 4.456, 6.949], [-2.525, 3.604, 6.954], [-1.264, 1.847, 8.056], [-3.749, 8.906, 8.076], [-5.102, 6.232, 8.11], [-0.045, 2.628, 8.158], [-2.471, 2.639, 8.157], [-5.0, 9.721, 8.197], [-3.851, 5.415, 8.188], [-2.533, 6.223, 8.216], [1.243, 1.797, 8.221], [-1.248, 5.37, 8.222], [-6.49, 7.365, 9.704], [-1.104, 3.817, 9.702], [-2.445, 7.727, 9.733], [-1.288, 1.293, 10.763], [-2.854, 5.229, 11.104], [-4.619, 8.619, 11.143], [-0.86, 3.731, 12.415], [-2.485, 7.546, 12.463], [-6.8, 7.437, 12.458], [-4.636, 6.324, 13.823], [-0.48, 6.178, 13.747], [1.201, 2.693, 13.822], [-2.5, 7.456, 15.168], [-0.888, 3.836, 15.151], [-6.736, 7.449, 15.167], [-2.902, 5.073, 16.531], [-1.291, 1.466, 16.531], [-4.595, 8.618, 16.531], [-2.506, 7.451, 17.891], [-0.893, 3.834, 17.906], [-6.742, 7.447, 17.888], [-4.642, 6.319, 19.237], [-0.481, 6.175, 19.314], [1.196, 2.695, 19.236]]}, "structure_relaxed_in_r2scan": {"lattice_angstrom": [[2.518, 3.561, 0.0], [-7.553, 7.121, 0.0], [2.52, -3.555, 31.83]], "species": ["Pt", "Pt", "Pt", "Sn", "Sn", "Sn", "Pt", "Pt", "Pt", "C", "C", "C", "C", "C", "C", "C", "C", "C", "C", "C", "C", "C", "C", "C", "C", "C", "C", "C", "C", "C", "C", "C", "C", "C", "C", "C", "C", "C", "C", "C", "C", "C", "C", "C", "C", "C", "C", "C", "C", "C", "C", "C", "C", "C", "C", "C", "C", "C", "C", "C", "C", "C", "C", "C", "C", "C", "C", "C", "C", "C", "C", "C", "C", "C", "C", "C", "C", "C", "C", "C", "C", "C", "C", "C", "C", "C", "C", "C", "C", "C", "C", "C", "C", "C", "C", "C", "C", "C", "C", "C", "C", "C", "C", "C", "C", "C", "C", "C", "C", "C", "C", "C", "C", "C", "C", "C", "C", "C", "C", "C", "C", "C", "C", "C", "C", "C", "C", "C", "C", "C", "C", "C", "C", "C", "C", "C", "C", "C", "C", "Pt", "Pt", "Pt", "Sn", "Sn", "Sn", "Pt", "Pt", "Pt", "Sn", "Sn", "Sn", "Pt", "Pt", "Pt", "Sn", "Sn", "Sn", "Pt", "Pt", "Pt", "Sn", "Sn", "Sn"], "cartesian_positions_angstrom": [[-1.758, 3.854, -11.219], [0.004, 0.38, -11.203], [-3.376, 7.295, -11.138], [0.375, 5.056, -9.895], [-5.409, 8.758, -9.84], [-3.796, 4.824, -9.541], [-0.006, 0.66, -8.446], [-1.461, 3.767, -8.465], [-3.639, 7.344, -8.439], [-1.269, 5.353, -6.968], [-3.755, 8.928, -6.965], [-5.047, 9.771, -6.954], [-2.469, 2.593, -6.935], [1.188, 1.845, -6.919], [-4.98, 6.207, -6.89], [-2.546, 6.202, -6.887], [-0.057, 2.667, -6.835], [-1.221, 1.77, -6.814], [-3.768, 5.422, -6.777], [-6.307, 8.011, -5.691], [-5.029, 7.161, -5.691], [-3.768, 4.392, -5.699], [-2.503, 3.54, -5.685], [-3.767, 8.036, -5.672], [-5.034, 10.656, -5.664], [-1.265, 4.465, -5.67], [-2.52, 7.134, -5.669], [-0.016, 3.594, -5.654], [1.268, 4.406, -5.646], [-5.033, 6.24, -4.415], [1.252, 1.781, -4.411], [-2.512, 2.666, -4.409], [-3.772, 8.909, -4.406], [-5.033, 9.781, -4.404], [-2.52, 6.232, -4.406], [-3.775, 5.346, -4.41], [-1.262, 5.348, -4.409], [-0.01, 2.671, -4.4], [-1.257, 1.773, -4.396], [-5.036, 7.121, -3.147], [-3.777, 8.011, -3.147], [-2.518, 3.561, -3.147], [-1.259, 4.451, -3.147], [-2.518, 7.121, -3.147], [-3.777, 4.451, -3.147], [-5.036, 10.682, -3.147], [-6.294, 8.011, -3.147], [0.0, 3.561, -3.147], [1.259, 4.451, -3.147], [-3.777, 8.902, -1.888], [-5.036, 6.231, -1.888], [-1.259, 5.341, -1.888], [-2.518, 2.67, -1.888], [-3.777, 5.341, -1.888], [-2.518, 6.231, -1.888], [1.259, 1.78, -1.888], [-5.036, 9.792, -1.888], [-1.259, 1.78, -1.888], [0.0, 2.67, -1.888], [-5.036, 7.121, -0.629], [-3.777, 8.011, -0.629], [-2.518, 3.561, -0.629], [-1.259, 4.451, -0.629], [-2.518, 7.121, -0.629], [-3.777, 4.451, -0.629], [-7.553, 7.121, -0.629], [-6.294, 8.011, -0.629], [0.0, 3.561, -0.629], [1.259, 4.451, -0.629], [-3.777, 8.902, 0.629], [-5.036, 6.231, 0.629], [-1.259, 5.341, 0.629], [-2.518, 2.67, 0.629], [-3.777, 5.341, 0.629], [-2.518, 6.231, 0.629], [1.259, 1.78, 0.629], [-5.036, 9.792, 0.629], [-1.259, 1.78, 0.629], [0.0, 2.67, 0.629], [-5.036, 7.121, 1.888], [-3.777, 8.011, 1.888], [-2.518, 3.561, 1.888], [-1.259, 4.451, 1.888], [-2.518, 7.121, 1.888], [-3.777, 4.451, 1.888], [-5.036, 10.682, 1.888], [-6.294, 8.011, 1.888], [0.0, 3.561, 1.888], [1.259, 4.451, 1.888], [-3.777, 8.902, 3.147], [-5.036, 6.231, 3.147], [-1.259, 5.341, 3.147], [-2.518, 2.67, 3.147], [-3.777, 5.341, 3.147], [-2.518, 6.231, 3.147], [-6.294, 8.902, 3.147], [-5.036, 9.792, 3.147], [-1.259, 1.78, 3.147], [0.0, 2.67, 3.147], [-3.78, 8.008, 4.4], [-6.299, 8.017, 4.409], [-5.043, 7.123, 4.401], [-2.519, 7.123, 4.402], [-0.001, 3.562, 4.406], [1.259, 4.449, 4.412], [-2.513, 3.572, 4.405], [0.001, 0.0, 4.408], [-1.252, 4.457, 4.409], [-3.778, 4.454, 4.414], [-3.778, 8.898, 5.65], [-5.047, 6.234, 5.656], [1.252, 1.79, 5.671], [-0.005, 2.674, 5.668], [-2.511, 6.227, 5.662], [-1.258, 1.788, 5.671], [-5.035, 9.789, 5.669], [-1.252, 5.351, 5.669], [-2.515, 2.685, 5.67], [-3.781, 5.35, 5.672], [-5.053, 7.158, 6.911], [-3.77, 7.971, 6.899], [-6.302, 8.029, 6.932], [-0.002, 3.579, 6.929], [-2.522, 7.097, 6.926], [-7.537, 7.104, 6.945], [-1.251, 4.478, 6.935], [1.268, 4.395, 6.959], [-3.795, 4.453, 6.947], [-2.515, 3.606, 6.946], [-1.252, 1.864, 8.037], [-3.741, 8.892, 8.07], [-5.095, 6.229, 8.091], [-0.031, 2.644, 8.145], [-2.462, 2.652, 8.147], [-4.987, 9.717, 8.194], [-3.851, 5.406, 8.176], [-2.53, 6.21, 8.215], [1.247, 1.798, 8.229], [-1.236, 5.371, 8.227], [-6.497, 7.329, 9.723], [-1.122, 3.785, 9.699], [-2.524, 7.783, 9.704], [-1.278, 1.266, 10.801], [-2.892, 5.201, 11.098], [-4.66, 8.619, 11.153], [-0.858, 3.739, 12.397], [-2.514, 7.505, 12.462], [-6.793, 7.417, 12.477], [-4.65, 6.268, 13.826], [-0.47, 6.166, 13.73], [1.194, 2.677, 13.809], [-2.522, 7.394, 15.181], [-0.878, 3.831, 15.167], [-6.73, 7.436, 15.194], [-2.931, 5.011, 16.544], [-1.289, 1.463, 16.544], [-4.582, 8.595, 16.544], [-2.522, 7.394, 17.908], [-0.878, 3.83, 17.922], [-6.73, 7.437, 17.894], [-4.65, 6.269, 19.263], [-0.469, 6.166, 19.36], [1.195, 2.678, 19.279]]}}], "notes_on_the_results": {"notes": ["the search could add or remove atoms at the chemical potentials given, as if from a reservoir, and the interface energy includes what that gained; had the two crystals been their only source, with pure elements left over, the same cells would give 4.69 J/m², or less if those elements reacted in turn"]}, "run_times": ["structure search with the learned potential PET-MAD, 2 runs (163 to 227 atoms): 781 to 794 s each on 16 vCPUs (AMD EPYC, Intel Xeon).", "r²SCAN relaxation in our DFT code (163 atoms): 576 s on 16 vCPUs (Intel Xeon).", "r²SCAN single point in our DFT code (163 atoms): 617 s on 16 vCPUs (Intel Xeon)."]}